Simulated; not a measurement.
{"formula": "SnTe2S6", "space_group": "C2/m", "property": "electric field gradients and quadrupole couplings", "method": {"name": "r²SCAN+rVV10", "program": "dft", "known_error": "In our tests on 74 crystals, 83 quadrupole couplings of various elements lay typically 10% from the measured ones, and within 25% four times in five, though small ones can be far off."}, "notes": ["The gradients are for atoms at rest. Vzz is the tensor's principal value of largest size. A coupling is the size of eQVzz/h, for the isotope's tabulated quadrupole moment Q (Stone, IAEA, INDC(NDS)-0833, 2021). A site's number counts its element's sites in the structure's order.", "Spin–orbit coupling is left out, which can move the gradients at and beside Sn and Te. In our tests it moved some heavy elements' by next to nothing, and Bi's in Bi₂Se₃ by over half.", "The remaining notes are on the crystal's structure and ground state.", "Without spin–orbit coupling, a narrow gap in r²SCAN+rVV10 of a compound of Sb, Te, Hg or Tl can be too wide as well as too narrow."], "caution": "Some of these results are doubtful; see the notes after them.", "structure": {"cell": {"a": 16.111, "b": 3.753, "c": 7.366, "beta": 100.21}, "sites": [["Sn", "2a", 0, 0, 0], ["Te", "4i", 0.3361, 0, 0.6772], ["S", "4i", 0.1585, 0, 0.0524], ["S", "4i", 0.1547, 0, 0.5658], ["S", "4i", 0.4973, 0, 0.7528]], "relaxed_in": "r²SCAN+rVV10", "starting_structure": "a calculated one from the Alexandria database"}, "values": {"sites": {"Sn": {"Vzz_1e21_V_per_m2": -8.19, "asymmetry": 0.25}, "Te": {"Vzz_1e21_V_per_m2": 2.96, "asymmetry": 0.9}, "S1": {"Vzz_1e21_V_per_m2": 4.13, "asymmetry": 0.09, "Vzz_axis": "at 38° to its shortest bond (to Sn)", "isotope": "33S", "quadrupole_coupling_size_MHz": 6.93, "highest_NQR_line_MHz": 3.47}, "S2": {"Vzz_1e21_V_per_m2": -6.92, "asymmetry": 0.36, "Vzz_axis": "towards a neighbouring Te", "isotope": "33S", "quadrupole_coupling_size_MHz": 11.6, "highest_NQR_line_MHz": 5.93}, "S3": {"Vzz_1e21_V_per_m2": 8.36, "asymmetry": 0.78, "Vzz_axis": "at 13° to its shortest bond (to Te)", "isotope": "33S", "quadrupole_coupling_size_MHz": 14.0, "highest_NQR_line_MHz": 7.69}}}, "ground_state": {"method": "r²SCAN+rVV10", "program": "dft", "energy_above_hull_meV_per_atom": 63, "magnetic_order": "none"}, "notes_on_the_results": {"notes": ["By Löwdin's projections, S1's p orbital along the axis of Vzz holds 1.43 electrons, and the two across it 1.56 each on average; S2's p orbital along the axis of Vzz holds 1.63 electrons, and the two across it 1.44 each on average; S3's p orbital along the axis of Vzz holds 1.35 electrons, and the two across it 1.57 each on average. These counts move charge from anions to cations, so they compare only between sites with like neighbours, and to about 0.03 electron. In our tests such counts followed large changes of a gradient, but not always those of about 10%.", "Where the asymmetry is near 1, Vzz's sign and axis say little."]}, "run_times": {"this_property": ["r²SCAN+rVV10 single point with electric field gradients (9 atoms, 200 k-points): 7 s on 16 vCPUs (AMD EPYC).", "r²SCAN+rVV10 single point (9 atoms, 200 k-points): 9 s on 16 vCPUs (AMD EPYC).", "Together these used 4.3 vCPU-minutes."]}}